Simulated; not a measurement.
{"formula": "SrFeZr2N4", "space_group": "Cmcm", "property": "plasma frequency and Fermi velocity", "method": {"name": "r²SCAN", "program": "The DFT code and BoltzTraP2 26.3.1", "known_error": "In our tests on 28 metals, its plasma frequencies missed the measured ones by 13% in the median and were mostly too high, most of all in the magnets Fe and FeSn, at 1.7 and 2.6 times the measured."}, "notes": ["BoltzTraP2 interpolated the bands from 400 irreducible k-points. The sums over the Fermi surface are at 300 K, without spin–orbit coupling, averaged over magnetic domains. The plasma frequency is Drude's, unscreened. All electrons are taken to have one mean free path λ, which isn't calculated. Correlations that make electrons heavier are left out.", "These are the figures of the magnetic order that is given, and can change much with that order.", "The remaining notes are on the crystal's structure and ground state.", "r²SCAN can give a metal moments that are too large, or that the real one lacks, and can choose the wrong order."], "caution": "The crystal's structure or ground state is in some doubt; see the notes after the results.", "structure": {"cell": {"a": 3.296, "b": 11.263, "c": 11.265}, "sites": [["Sr", "4c", 0, 0.0992, 0.25], ["Fe", "4c", 0, 0.8304, 0.25], ["Zr", "8f", 0, 0.3677, 0.0476], ["N", "4a", 0, 0, 0], ["N", "4c", 0, 0.4213, 0.25], ["N", "8f", 0, 0.2624, 0.609]], "relaxed_in": "r²SCAN", "starting_structure": "a calculated one from the Alexandria database"}, "values": {"plasma_frequency_eV": 1.9, "rms_fermi_velocity_1e5_m_per_s": 2.57, "resistivity_times_mean_free_path_1e-16_ohm_m2": 37.7, "lowest_plasma_frequency_eV": 1.3, "highest_plasma_frequency_eV": 2.32, "resistivity_times_mean_free_path_along_best_axis_1e-16_ohm_m2": 28.6, "resistivity_times_mean_free_path_along_worst_axis_1e-16_ohm_m2": 70.2}, "ground_state": {"method": "r²SCAN", "program": "dft", "energy_above_hull_meV_per_atom": 0, "magnetic_order": "antiferromagnetic"}, "notes_on_the_results": {"notes": ["The plasma frequency is 2.32 eV along a, 1.94 along c and 1.30 along b, with a root mean square of 1.90. On their own k-mesh, these sums have 0.27 states per eV and atom at the Fermi level.", "The resistivity times λ is 28.6 × 10⁻¹⁶ Ω m² along a, 32.8 along c and 70.2 along b, with a harmonic mean of 37.7.", "The remaining notes are on the crystal's structure and ground state.", "In its magnetic order, a distortion strains the crystal by up to 0.3% and shifts atoms by up to 0.04 Å, which is averaged out in the structure that is given.", "Without a U, r²SCAN may turn an insulating nitride with moments into a metal: in our tests HSE06 opened a gap of over 0.3 eV in 12 of 40 such metals."]}, "run_times": {"this_property": ["r²SCAN single point with band energies, 5 runs (32 atoms, 320 k-points, spin-polarised): from 78 s (bands at 58 k-points) to 4.4 min (bands at 400 k-points) on 16 vCPUs (AMD EPYC), summing to 14 min.", "BoltzTraP2, band interpolation and Boltzmann transport, 3 runs (32 atoms, 12 bands): from 3 s (58 irreducible k-points) to 3 s (400 irreducible k-points) on 4 vCPUs (AMD EPYC), summing to 9 s.", "Together these used 3.8 vCPU-hours."]}}